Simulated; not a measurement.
{"formula": "Ni2Se", "space_group": "Cmcm", "property": "magnetic ground state among collinear orders", "method": {"name": "r²SCAN+rVV10", "program": "dft", "known_error": "On metals of V to Ni other than oxides and halides in our tests, it told rightly whether a magnet has a net moment or is an antiferromagnet in 82 of 96, made strong magnets' net moments 14% too large on average, and gave moments to 13 of 22 that have no magnetic order. Its competing phases and elements may have used one too. Put on one zero, their energies agreed within 0.13 meV per atom in nine of ten, but about one magnetic run in fifty ended in another state."}, "notes": ["The moments are spins alone, and a site's is that within a sphere whose radius is about 0.4 of its atom's shortest bond.", "A label such as Ni1 counts that element's sites, in the structure's order.", "r²SCAN+rVV10 can give a metal moments that are too large, or that the real one lacks, and can choose the wrong order."], "caution": "Some of these results are doubtful; see the notes after them.", "values": {"magnetic_order": "antiferromagnetic", "kind_of_order_is_decided_in_this_method": false, "net_moment_μB_per_formula_unit": 0.0, "site_moments_μB": {"Ni1": [0.37, -0.37], "Ni2": [0.55, -0.55], "Se": [0.04, -0.04]}, "list_of_orders": [{"order": "parallel spins", "energy_meV_per_magnetic_atom": 0}, {"order": "the ground state's order (spins opposed in none of the Ni1–Ni2 pairs at 2.48 Å, none of the Ni2–Ni2 pairs at 2.49 Å, all of the Ni1–Ni2 pairs at 5.54 Å and none at 5.59 Å)", "energy_meV_per_magnetic_atom": 0.5}, {"order": "spins opposed in all of the Ni1–Ni2 pairs at 2.48 Å, all of the Ni2–Ni2 pairs at 2.49 Å, all of the Ni1–Ni2 pairs at 5.54 Å and all at 5.59 Å (0.3 μB on Ni)", "energy_meV_per_magnetic_atom": 7.7}]}, "structure": {"cell": {"a": 3.545, "b": 14.525, "c": 3.575}, "sites": [["Ni", "4c", 0, 0.0591, 0.25], ["Ni", "4c", 0, 0.4403, 0.25], ["Se", "4c", 0, 0.8396, 0.25]], "relaxed_in": "r²SCAN+rVV10", "starting_structure": "a calculated one from the Alexandria database"}, "ground_state": {"method": "r²SCAN+rVV10", "program": "dft", "energy_above_hull_meV_per_atom": 64}, "notes_on_the_results": {"notes": ["By their coarse meshes of k-points, the list's energies can be several meV off.", "The magnetic order is undecided, since the lowest states are too close to rank with confidence. One of them has a net moment of 0.9 μB per formula unit, and the values are for another. Spins are parallel out to 5.04 Å, and opposed in all of the Ni1–Ni2 pairs at 5.54 Å and in none at 5.59 Å. The spins form (010) layers 1.7 to 5.5 Å apart, two up and two down.", "This is the lowest state found from 23 collinear starts. The list's distances and energies, per Ni, are from rougher runs with fewer k-points, on the structure relaxed from parallel spins. With the two compared states relaxed and with the full k-points, this state lies 0.5 meV per Ni below parallel spins. The list leaves out further states, from +9.0 up."]}}